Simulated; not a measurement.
{"formula": "CaHgUBr6", "space_group": "P-31c", "property": "refractive index and optical absorption", "method": {"name": "r²SCAN+rVV10 by independent particles, moved to HSE06's gap, without excitons, local fields, phonons or spin–orbit coupling", "program": "dft", "known_error": "In our test on PbTe, whose gap spin–orbit coupling nearly closes, this method falsely made it a solar cell of 28% efficiency."}, "notes": ["Spin–orbit coupling, which is left out, splits a partly filled f shell, and may change the gap and this spectrum markedly.", "The onsets share the error of HSE06's gap. We have no test on such magnets, and in our tests on four magnetic dioxides of actinides HSE06 missed the measured gap by 0.3 eV on average.", "The remaining notes are on the crystal's structure and ground state.", "A partly filled 5f shell has several states in r²SCAN, and a calculation can end in one that is up to 0.1 eV per atom above the lowest, with another gap and another ranking of the magnetic orders.", "The ground state's moments on uranium are the spins alone, without the orbital moments that spin–orbit coupling brings. The real moments on uranium, and their order, may be quite different, or they may vanish.", "r²SCAN puts the filled 5f levels of uranium too high and the empty ones too low, so the real gap may be much wider than r²SCAN's, as it was by 1.5 to 2 eV in our tests of three dioxides.", "The ground state's two gaps alone don't show whether spin–orbit coupling has inverted the bands.", "With spin–orbit coupling a gap in r²SCAN+rVV10 is usually too narrow, unless the bands are inverted, so it needn't be nearer the real one than the gap without.", "r²SCAN+rVV10 can choose the wrong magnetic order, or give one to a crystal that really has none."], "caution": "Some of these results are doubtful; see the notes after them.", "values": {"refractive_index_at_long_wavelengths": 1.85, "electronic_permittivity": 3.41, "refractive_index_at_589_nm": 1.93, "refractive_index_at_589_nm_by_polarisation": {"across c": 1.93, "along c": 1.92}, "birefringence_at_long_wavelengths": 0.016, "birefringence_at_589_nm": 0.008, "abbe_number": null, "onset_of_direct_absorption_at_1_per_μm_eV": 1.9, "onset_above_band_gap_eV": 0.17, "onset_of_direct_absorption_at_10_per_μm_eV": 2.08, "direct_absorption_at_589_nm_per_μm": 12, "efficiency_of_an_ideal_solar_cell_0.5_μm_thick_by_direct_absorption_percent": 18.7}, "structure": {"cell": {"a": 7.259, "c": 16.152}, "sites": [["Ca", "2c", "1/3", "2/3", 0.25], ["Hg", "2b", 0, 0, 0], ["U", "2d", "2/3", "1/3", 0.25], ["Br", "12i", 0.0103, 0.3679, 0.6489]], "relaxed_in": "r²SCAN+rVV10", "starting_structure": "a calculated one from the Alexandria database"}, "ground_state": {"method": "r²SCAN+rVV10", "program": "dft", "energy_above_hull_meV_per_atom": 95, "magnetic_order": "ferromagnetic", "kind_of_order_is_decided_in_this_method": false}, "notes_on_the_results": {"notes": ["Spin–orbit coupling takes much of r²SCAN+rVV10's gap, so this spectrum, which lacks it, may be far from the real one.", "Every transition is moved up by 1.07 eV, which makes the least direct gap 1.85 eV, as in HSE06. The band gap in HSE06 is 1.73 eV, and without phonons nothing is absorbed between the two.", "The transition across r²SCAN+rVV10's least direct gap, at Γ, is weak: its Kane energy 2|p|²/m is 0.03 eV, as a mean over polarisations (0.04 across c and 0.00 along c). That is summed over the 4 transitions within about 0.03 eV of the lowest. No transition at that point up to 3.0 eV higher has a mean Kane energy of 1 eV.", "The polarisations' onsets lie close together: their spread, from where one reaches 1 per μm to where all do, is 0.03 eV.", "Up to 9 eV, the mean ε₂, smoothed by 0.1 eV, has 6 peaks, of which the lowest in energy and the most prominent are 1.0 at 2.1 eV, 1.8 at 4.5 eV, 4.6 at 7.0 eV and 3.2 at 8.0 eV.", "Light of 589 nm lies above the direct gap, so the index there is the real part of a complex one, which we haven't tested and which can change fast with the wavelength. The mean index doesn't rise from 656 nm to 486, where it is 2.07 and 1.77, so it has no Abbe number.", "Sunlight (AM1.5G) offers 21.7 mA/cm² above the band gap of 1.73 eV, of which a film 500 nm thick on a mirror, with no reflection at its front, absorbs 14.3 by direct transitions. With only the radiative loss of a perfect absorber with that gap, a film's efficiency would be 18.7%. That is as uncertain as the absorption near the edge.", "The shift exceeds the gap that it corrects, so the strength of the absorption near the edge is uncertain. Where that absorption is strong, the index is uncertain too, even at long wavelengths. In a magnet one shift for all transitions is crude, and those within an ion's own shell, which colour many such crystals, are missing. With uranium, spin–orbit coupling could lower the edge by anything from almost nothing to about 1.2 eV, and no value from this spectrum is corrected for that. If p, d or f levels of Hg and uranium form a band edge, spin–orbit coupling mixes them, which can brighten a weak or forbidden transition, though not one that parity forbids. r²SCAN+rVV10 misplaces the f levels of uranium, so the transitions from or to them are unreliable.", "The remaining notes are on the crystal's structure and ground state.", "The crystal's strongest bonds, judged by their lengths, formed layers before its relaxation, and now form a three-dimensional network.", "The magnetic order is undecided, since the lowest states are too close to rank with confidence. The spins lie 7.3 Å or more apart and hardly couple, so they would be paramagnetic at all but the lowest temperatures.", "The gap depends on the order: in r²SCAN+rVV10 and on the same k-points, another state, with opposed spins and no net moment, has a gap that is 0.10 eV wider."]}, "run_times": {"this_property": ["HSE06 single point with band energies (18 atoms, 12 k-points, bands at 2 k-points, spin-polarised): 10 min on 16 vCPUs (Intel Xeon).", "HSE06 single point with band energies (18 atoms, 12 k-points, bands at 2 k-points, spin-polarised): 3.3 min on 32 vCPUs (Intel Xeon).", "PBEsol+U single point, 2 runs (18 atoms, 4 k-points, spin-polarised): 15 to 27 s each on 4 vCPUs (Intel Xeon).", "PBEsol+U search for the lowest filling of the orbitals (18 atoms, 4 k-points, spin-polarised, light settings): 69 s on 4 vCPUs (Intel Xeon).", "r²SCAN+rVV10 single point with independent-particle optics, 2 runs (18 atoms, 75 k-points, spin-polarised): 92 s (1 k-point for the optics, 66 empty bands) and 34 min (156 empty bands, k·p interpolation between the k-points) on 16 vCPUs (Intel Xeon).", "Together these used 14 vCPU-hours."]}}